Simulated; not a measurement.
{"formula": "ThNBr", "space_group": "P4/nmm", "property": "self-trapping of a carrier as a small polaron", "of": {"carrier": "hole"}, "method": {"name": "r²SCAN+rVV10 supercell at one k-point, searched from several distortions in PBEsol, with the carrier's self-interaction avoided by taking its energy from an orbital of the distorted, neutral cell and its forces from a run with a twentieth of it, and corrected for the cell's size", "program": "VASP 6.6.1, with our DFT code for the permittivities, and pydefect 0.10.1 for the correction", "known_error": "In 34 cases in oxides and halides, of which only three were free holes, it agreed with measurement on whether a carrier traps itself."}, "notes": ["The supercell has 48 atoms, and its images lie 11.2 Å apart. In that cell, at one mean-value k-point, away from Γ, VASP relaxed five starting distortions with PBEsol, and then with r²SCAN+rVV10 the two lowest that stayed localised. In r²SCAN+rVV10, at that k-point, the undistorted cell's highest filled orbital is 65% on N and 35% on Th, counting only what lies within spheres about the atoms. The hole's level is the energy of the highest filled orbital of the distorted, neutral cell.", "The remaining notes are on the crystal's structure and ground state.", "The gap in r²SCAN+rVV10 is typically 20 to 30% too narrow, by our tests."], "caution": "Some of these results are doubtful; see the notes after them.", "structure": {"origin_choice": 2, "cell": {"a": 4.093, "c": 7.585}, "sites": [["Th", "2c", 0.25, 0.25, 0.1514], ["N", "2a", 0.75, 0.25, 0], ["Br", "2c", 0.25, 0.25, 0.6334]], "relaxed_in": "r²SCAN+rVV10", "starting_structure": "a calculated one from the Materials Project"}, "values": {"trapping_energy_eV": null}, "ground_state": {"method": "r²SCAN+rVV10", "program": "our DFT code", "energy_above_hull_meV_per_atom": 0, "magnetic_order": "none"}, "notes_on_the_results": {"notes": ["The numbers below aren't settled, and the hole may not be trapped at all, since it is spread over many atoms, and bound only by the correction for the cell's size.", "The hole may trap itself, but gains only 0.07 eV over a free one at the valence-band top, which is within this method's error. Its level lies 0.79 eV above that edge, and the distortion costs 0.72 eV of that. In this small cell the hole is on the verge of spreading out, so these numbers are for the lowest-energy structure in which it stayed localised. The true polaron may be a little wider, with a slightly different energy, and its level's depth is less certain than usual.", "24% of its orbital is on one N, with 30% in all on three more N, up to 5.8 Å away. The first N's 4 bonds to Th, of 2.35 Å, lengthen by 0.08 Å.", "These energies already include pydefect's correction for the cell's small size, mostly for the ions' polarisation beyond it. It lowers the hole's energy by 0.22 eV and deepens its level by 0.38 eV, but those parts depend on the supercell, and only the totals belong to the crystal. The correction uses a high-frequency permittivity of 5.3 to 6.1 by axis, and a static permittivity of 11 to 25 by axis.", "Other starting structures left the hole on and around one N (one with 4 Th neighbours) but with another distortion, 0.08 eV higher (too little to tell which is truly lower). Starting from a distortion around Th or Br didn't leave the hole there in PBEsol. Spin–orbit coupling is left out, which on Th could change the trapping energy by a tenth of an eV or more.", "Hopping barrier: not settled, since at a hop's midpoint the carrier spreads too far for this cell to show whether it is still bound.", "The remaining notes are on the crystal's structure and ground state.", "The crystal's strongest bonds, judged by their lengths, formed layers before its relaxation, and now form a three-dimensional network."]}, "run_times": {"this_property": ["Our DFT code, r²SCAN single point, 2 runs (6 atoms): 5 s (64 k-points) and 7 s (294 k-points) on 4 vCPUs (AMD EPYC).", "Our DFT code, r²SCAN single point with band energies, 2 runs (6 atoms, 64 k-points): 6 s (bands at 10 k-points) and 8 s (bands at 67 k-points) on 4 vCPUs (AMD EPYC).", "Our DFT code, r²SCAN DFPT Γ-point phonons, permittivity and Born charges with their ground state (6 atoms, 64 k-points, further k-points of its own for the field's response): 33 s on 4 vCPUs (AMD EPYC).", "pydefect, finite-size charge corrections, 5 runs: 2 to 3 s each on 4 vCPUs (AMD EPYC), summing to 11 s."]}}